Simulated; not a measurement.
{"formula": "GdFeCl", "space_group": "P-3m1", "property": "magnetic ground state among collinear orders", "method": {"name": "r²SCAN+rVV10", "program": "dft", "known_error": "On oxides and halides that come out as metals without a U in our tests, it told rightly whether a magnet has a net moment or is an antiferromagnet in 25 of 44, and gave moments to 32 of 38 that have no magnetic order. Its competing phases and elements may have used any of our builds. Put on one zero, their energies agreed within 0.13 meV per atom in nine of ten, but about one magnetic run in fifty ended in another state."}, "notes": ["The moments are spins alone, and a site's is that within a sphere whose radius is about 0.4 of its atom's shortest bond.", "The polarisation is averaged over about 0.1 eV.", "Moments that are too large can reverse the polarisation's sign, as they do in iron.", "In our tests, without rVV10, r²SCAN made most magnetic metals' net moments too large, a few by over half. A weak moment can be several times too large, and even a large one may not be real.", "Without a U, r²SCAN+rVV10 can turn an insulating oxide or halide with moments into a metal."], "caution": "Some of these results are doubtful; see the notes after them.", "structure": {"cell": {"a": 3.853, "c": 10.443}, "sites": [["Gd", "2c", 0, 0, 0.195], ["Fe", "2d", "1/3", "2/3", 0.0082], ["Cl", "2d", "1/3", "2/3", 0.6399]], "relaxed_in": "r²SCAN+rVV10", "starting_structure": "a calculated one, made by putting other elements into a structure from the Materials Project or the Crystallography Open Database and relaxing it with the learned potential PET-OMat"}, "values": {"magnetic_order": "ferrimagnetic", "kind_of_order_is_decided_in_this_method": false, "net_moment_μB_per_formula_unit": 5.92, "magnetisation_T": 1.03, "site_moments_μB": {"Gd": 7.2, "Fe": -1.88}, "spin_polarisation_at_fermi_level_percent": 61, "list_of_orders": [{"order": "spins opposed in none of the Fe–Fe pairs at 2.22 Å, none of the Gd–Gd pairs at 4.03 Å, all at 6.40 Å and all of the Fe–Gd pairs at 2.96 Å", "energy_meV_per_magnetic_atom": -140}, {"order": "the ground state's order (spins opposed in none of the Fe–Fe pairs at 2.22 Å, none of the Gd–Gd pairs at 4.03 Å, none at 6.40 Å and all of the Fe–Gd pairs at 2.96 Å)", "energy_meV_per_magnetic_atom": -140}, {"order": "spins opposed in none of the Fe–Fe pairs at 2.22 Å, all of the Gd–Gd pairs at 4.03 Å, all at 6.40 Å and half of the Fe–Gd pairs at 2.96 Å", "energy_meV_per_magnetic_atom": -68}, {"order": "parallel spins", "energy_meV_per_magnetic_atom": 0}, {"order": "spins opposed in all of the Fe–Fe pairs at 2.22 Å, all of the Gd–Gd pairs at 4.03 Å, all at 6.40 Å and all of the Fe–Gd pairs at 2.96 Å (1.2 to 1.8 μB on Fe)", "energy_meV_per_magnetic_atom": 18.1}]}, "ground_state": {"method": "r²SCAN+rVV10", "program": "dft", "energy_above_hull_meV_per_atom": 58}, "notes_on_the_results": {"notes": ["By their coarse meshes of k-points, the list's energies can be several meV off.", "The magnetic order is undecided, since the lowest states are too close to rank with confidence. One of them has opposed spins and no net moment, and the values are for another. Spins are parallel out to 2.23 Å, and opposed in all of the Fe–Gd pairs at 2.96 Å and in all at 3.07 Å.", "This is the lowest state found from 28 collinear starts. The list's distances and energies, per Gd or Fe atom, are from rougher runs with fewer k-points, on the structure relaxed from parallel spins. With the two compared states relaxed and with the full k-points, this state lies 141 meV per Gd or Fe atom below parallel spins. The list leaves out further states, from −25 up."]}}